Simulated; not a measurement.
{"molecule": "Zr(NMe2)4", "what": "How tetrakis(dimethylamido)zirconium (TDMAZ) ionises, takes up an electron and breaks into ions, in the gas", "formula": "C8H24N4Zr", "ligands": {"NMe2": "dimethylamido"}, "about": "Each species is calculated as one molecule in vacuum, in its lowest form found. Molecules are chosen to fill series, and some have never been made.", "series": ["The ions of M(NMe2)4, in the gas", "The ions of Zr(NMe2)3X, in the gas", "The ions of ZrX4, in the gas", "The ions of Zr(vinyl)₄₋ₙ(NMe2)ₙ, in the gas", "The ions of Zr(SiH3)₄₋ₙ(NMe2)ₙ, in the gas", "The ions of ZrF₄₋ₙ(NMe2)ₙ, in the gas", "The ions of ZrCl₄₋ₙ(NMe2)ₙ, in the gas", "The ions of Zr(NCO)₄₋ₙ(NMe2)ₙ, in the gas", "The ions of Zr(NH2)₄₋ₙ(NMe2)ₙ, in the gas", "The ions of Zr(NHMe)₄₋ₙ(NMe2)ₙ, in the gas", "The ions of Zr(NMe2)ₙ, in the gas", "The ions of Zr(NMe2)₄₋ₙ(OH)ₙ, in the gas", "The ions of Zr(NMe2)₄₋ₙ(SMe)ₙ, in the gas", "Ions by the loss of NMe2 from M(NMe2)4, in the gas", "Ions by the loss of NMe2 from Zr(NMe2)3X, in the gas", "Ions by the loss of X from Zr(NMe2)3X, in the gas", "Ions by the loss of X from ZrX4, in the gas", "Ions by the loss of NMe2 from ZrF₄₋ₙ(NMe2)ₙ, in the gas", "Ions by the loss of NMe2 from ZrCl₄₋ₙ(NMe2)ₙ, in the gas", "Ions by the loss of NMe2 from Zr(NH2)₄₋ₙ(NMe2)ₙ, in the gas", "Ions by the loss of NMe2 from Zr(NMe2)ₙ, in the gas", "Ions by the loss of NMe2 from Zr(NMe2)₄₋ₙ(OH)ₙ, in the gas"], "method": {"program": "PySCF 2.15.1, with density fitting. Our own code converges most of its orbitals, by direct minimisation, moves the atoms, and does some of its sums in a faster order.", "structures": "Relaxed in ωB97X-D3(BJ) and def2-TZVP (def2-SVP on C and H past 12 atoms), with core potentials beyond Kr, and with diffuse s and p functions for an anion. Differences of its forces gave the harmonic vibrations. Hirshfeld's charges and spins rest on spherical, spin-restricted Hartree–Fock atoms in their ground configurations, with fractional fillings.", "search": "A neutral's shapes, conformers and spins were searched with the learned potential OrbMol-v2, and then with DFT. Each ion was relaxed in its likely spins, first in def2-SVP, from the neutral's structure, from forms that the potential proposed and, with up to 8 atoms, from stretched and bent ones. NMe2⁺ also started with a hydrogen moved on to the radical's N, O or S. An ion is given in the lowest form that any start reached, even if its bonds changed. Other isomers weren't searched for, and may lie lower.", "energies": "Differences of single points on those structures, with all electrons and scalar relativity (X2C), in x2c-TZVPPall with diffuse s, p and d functions (on H, x2c-TZVPall with a diffuse s). Each electronic state is the lowest found in ωB97X-D3(BJ), and the other methods start from it. Open shells are unrestricted, and so is a singlet where that was found to lower it. The main method is ωB97M-V, whose VV10 term is added after convergence, and B2GP-PLYP is a double hybrid. Each species has the spin that is lowest in ωB97M-V, unless all three other functionals put another lower. PBE0, and r²SCAN more so, tend to spread a hole or an extra electron too widely, which makes such ions too stable. An anion counts only if it holds its electron, in ωB97M-V and at its own structure, since the energy of one that doesn't depends on the basis.", "shared_terms": "Every method's value includes the same spin–orbit shift, from two-component X2C with Boettger's screening, in a split-valence basis, with 30% exact and 70% non-collinear Slater exchange, whose spin part is scaled where a transition metal's spin would otherwise change. In tests that scaling itself lowered a state by up to 0.14 eV (2% of an ionisation energy), and which states had it isn't recorded. The shift can also miss much of a degenerate level's lowering, which matters most in small radicals of heavy metals. Adiabatic values and thresholds are for 0 K, with the same unscaled zero-point energies. Vertical ones have none. An affinity is positive where the anion lies below the neutral.", "neutrals_whose_search_was_refined_in_PBE0-D3(BJ)_in_dft": ["Zr(NMe2)4", "Zr(NMe2)3", "NMe2"]}, "checks_against_measurements": ["On 24 measured vertical ionisation energies of transition metals' compounds (d⁰ and d¹⁰ halides and oxides, metallocenes and two carbonyls), ωB97M-V is off by a mean of 0.22 eV (2.3%), which passes the limit of 5% that was set beforehand, as do its trends. It had no case like this one, so this counts as unchecked.", "On 23 measured adiabatic ionisation energies of transition metals' compounds (small oxides, carbonyls, Cp compounds and three monofluorides), ωB97M-V is off by a mean of 0.22 eV (2.9%), which passes the limit of 5% that was set beforehand, as do its trends. It had no case like this one, so this counts as unchecked.", "On 36 measured adiabatic electron affinities of transition metals' compounds (mostly oxides and carbonyls, with only two halides), ωB97M-V is off by a mean of 0.20 eV (9.8%), which passes the limit of 12% that was set beforehand, as do its trends. It had no case like this one, so this counts as unchecked.", "On 14 measured vertical detachment energies (two thirds of them of metal halides' closed-shell anions), ωB97M-V is off by a mean of 0.13 eV (2.7%), but that is too few to judge. It gave no value for 1 more. Its mean signed error is -2.0%, and its largest is 0.22 eV. Its differences between related molecules are 17% off, and 5 of the 5 that are clearly not zero have the right sign. The other methods' mean errors are PBE0-D3(BJ) 11.1% on 14, r²SCAN-D4 15.0% on 14, B2GP-PLYP-D3(BJ) 5.4% on 14, CCSD(T) 1.2% on 14.", "On 16 measured thresholds of dissociative ionisation (of halomethanes, three hydrides and three carbonyls), ωB97M-V is off by a mean of 0.25 eV (2.1%), which passes the limit of 3% that was set beforehand, as do its trends. It had no case like this one, so this counts as unchecked.", "Vertical affinities and the other thresholds have no check of their own."], "check_of_the_search": "120 of these molecules, of up to 25 atoms, were drawn at random and calculated again from other starts, with twice the search. Of 63 main-group ones, 59 kept their ionisation energies and adiabatic affinity within 0.05 eV (about 0.5% of an ionisation energy), and in 1 a value changed by over 0.2 eV or only one search found the ion. Of 57 with a transition metal, 54 kept their ionisation energies and adiabatic affinity within 0.05 eV (about 0.5% of an ionisation energy), and in none a value changed by over 0.2 eV or only one search found the ion.", "check_in_a_second_code": "Psi4 1.11 repeated ωB97M-V's single points for 56 small molecules drawn at random, from its own first guess and with no search for the electronic state. Of 99 adiabatic ionisation energies and affinities, 88 agree within 0.02 eV (about 0.2% of an ionisation energy, or 1% of an affinity), and 9 differ by over 0.1 eV. In 8 of those Psi4's total energies are the higher, as they would be if it stopped in a higher state. The median difference is 0.3 meV. ", "ionisation": {"vertical_ionisation_energy": {"eV": {"ωB97M-V": 7.52, "PBE0-D3(BJ)": 7.03, "r²SCAN-D4": 6.68, "B2GP-PLYP-D3(BJ)": 7.3}, "agreement": "They agree on its sign, and span 0.84 eV (11% of ωB97M-V's).", "of_which_eV": {"spin–orbit": -0.01}}, "adiabatic_ionisation_energy": {"eV": {"ωB97M-V": 6.79, "PBE0-D3(BJ)": 6.61, "r²SCAN-D4": 6.46, "B2GP-PLYP-D3(BJ)": 6.74}, "agreement": "They agree on its sign, and span 0.33 eV (5% of ωB97M-V's).", "of_which_eV": {"zero-point": 0.04, "spin–orbit": 0.0}}, "the_ion's_relaxation_from_the_neutral's_structure_in_ωB97M-V_eV": -0.78, "the_orbital_that_is_emptied_in_ωB97M-V": {"percent_on": {"N 2p": 75, "H 1s": 18}, "rms_radius_Å": 2.3, "without_that_electron_it_is_a": "doublet"}}, "attachment": {"adiabatic_electron_affinity": {"eV": {"ωB97M-V": -0.39, "PBE0-D3(BJ)": -0.37, "r²SCAN-D4": -0.34, "B2GP-PLYP-D3(BJ)": -0.56}, "agreement": "They agree on its sign, and span 0.22 eV (56% of ωB97M-V's).", "of_which_eV": {"zero-point": 0.15, "spin–orbit": 0.0}}, "anion's_vertical_detachment_energy": {"eV": {"ωB97M-V": 0.23, "PBE0-D3(BJ)": 0.25, "r²SCAN-D4": 0.26, "B2GP-PLYP-D3(BJ)": 0.06}, "agreement": "They agree on its sign, and span 0.20 eV (87% of ωB97M-V's).", "of_which_eV": {"spin–orbit": 0.0}}, "the_extra_electron's_orbital_in_the_relaxed_anion_in_ωB97M-V": {"percent_on": {"Zr 4d": 84, "Zr 5s": 7}, "rms_radius_Å": 1.8, "without_that_electron_it_is_a": "singlet"}, "notes": ["At the neutral's structure, Zr(NMe2)4⁻ isn't bound in these calculations, so no vertical affinity is given.", "In ωB97M-V the anion lies above the neutral and a free electron, so it's at best metastable."]}, "breaking": {"a_threshold_is": "The least energy that an electron has to bring, for two parts at rest in their lowest forms. An ion can appear later than that, since no barrier or rate of breaking is calculated, and attachment happens only at the molecule's resonances, which aren't calculated either. A negative threshold means that the step gives out energy. To break a bond into neutrals or an ion pair, an electron usually has to excite the molecule first, which can take several eV more than the energy given. Only the breaks that are listed were calculated, and another, such as one within a ligand or the loss of H2 or HX, may need less.", "breaks": [{"parts": [{"species": "Zr(NMe2)3", "name": "tris(dimethylamido)zirconium", "spins": {"Zr(NMe2)3": "doublet", "Zr(NMe2)3⁺": "singlet", "Zr(NMe2)3⁻": "singlet"}, "in_ωB97M-V_eV": {"adiabatic ionisation energy": 5.17, "adiabatic electron affinity": 0.08}}, {"species": "NMe2", "name": "dimethylaminyl radical", "spins": {"NMe2": "doublet", "NMe2⁺": "singlet", "NMe2⁻": "singlet"}, "in_ωB97M-V_eV": {"adiabatic ionisation energy, to NMe2⁺ (rearranged)": 5.76, "adiabatic electron affinity": 0.47}, "notes": ["NMe2⁺ has 1 stretched or broken C–H bond (1.97 Å) and 1 new N–H contact at a bonding distance (1.02 Å).", "In the search's def2-SVP, the lowest form with the neutral's bonds is a triplet 3.2 eV higher, which may not be a minimum."]}], "thresholds": [{"bond dissociation energy at 0 K": "Zr(NMe2)4 → Zr(NMe2)3 + NMe2", "eV": {"ωB97M-V": 3.79, "PBE0-D3(BJ)": 3.64, "r²SCAN-D4": 3.51, "B2GP-PLYP-D3(BJ)": 3.88}, "agreement": "They agree on its sign, and span 0.37 eV (10% of ωB97M-V's).", "of_which_eV": {"zero-point": -0.09, "spin–orbit": 0.0}}, {"dissociative ionisation": "e⁻ + Zr(NMe2)4 → Zr(NMe2)3⁺ + NMe2 + 2 e⁻", "eV": {"ωB97M-V": 8.96, "PBE0-D3(BJ)": 8.78, "r²SCAN-D4": 8.66, "B2GP-PLYP-D3(BJ)": 8.94}, "agreement": "They agree on its sign, and span 0.30 eV (3% of ωB97M-V's).", "of_which_eV": {"zero-point": -0.02, "spin–orbit": 0.0}, "dissociation_energy_of_Zr(NMe2)4⁺_into_these_in_ωB97M-V_eV": 2.16}, {"dissociative ionisation": "e⁻ + Zr(NMe2)4 → Zr(NMe2)3 + NMe2⁺ (rearranged) + 2 e⁻", "eV": {"ωB97M-V": 9.55, "PBE0-D3(BJ)": 9.52, "r²SCAN-D4": 9.5, "B2GP-PLYP-D3(BJ)": 9.61}, "agreement": "They agree on its sign, and span 0.11 eV (1% of ωB97M-V's).", "of_which_eV": {"zero-point": 0.06, "spin–orbit": 0.0}, "dissociation_energy_of_Zr(NMe2)4⁺_into_these_in_ωB97M-V_eV": 2.75}, {"dissociative attachment": "e⁻ + Zr(NMe2)4 → Zr(NMe2)3⁻ + NMe2", "eV": {"ωB97M-V": 3.71, "PBE0-D3(BJ)": 3.56, "r²SCAN-D4": 3.45, "B2GP-PLYP-D3(BJ)": 3.67}, "agreement": "They agree on its sign, and span 0.26 eV (7% of ωB97M-V's).", "of_which_eV": {"zero-point": -0.17, "spin–orbit": 0.0}, "dissociation_energy_of_Zr(NMe2)4⁻_into_these_in_ωB97M-V_eV": 3.32}, {"dissociative attachment": "e⁻ + Zr(NMe2)4 → Zr(NMe2)3 + NMe2⁻", "eV": {"ωB97M-V": 3.32, "PBE0-D3(BJ)": 3.24, "r²SCAN-D4": 3.11, "B2GP-PLYP-D3(BJ)": 3.41}, "agreement": "They agree on its sign, and span 0.30 eV (9% of ωB97M-V's).", "of_which_eV": {"zero-point": -0.16, "spin–orbit": 0.0}, "dissociation_energy_of_Zr(NMe2)4⁻_into_these_in_ωB97M-V_eV": 2.93}, {"ion pair": "e⁻ + Zr(NMe2)4 → Zr(NMe2)3⁺ + NMe2⁻ + e⁻", "eV": {"ωB97M-V": 8.49, "PBE0-D3(BJ)": 8.38, "r²SCAN-D4": 8.26, "B2GP-PLYP-D3(BJ)": 8.48}, "agreement": "They agree on its sign, and span 0.23 eV (3% of ωB97M-V's).", "of_which_eV": {"zero-point": -0.09, "spin–orbit": 0.0}}]}], "notes": ["In ωB97M-V the lowest dissociative ionisation here is e⁻ + Zr(NMe2)4 → Zr(NMe2)3⁺ + NMe2 + 2 e⁻, at 8.96 eV. It's the lowest in the other methods too.", "In ωB97M-V the lowest dissociative attachment here is e⁻ + Zr(NMe2)4 → Zr(NMe2)3 + NMe2⁻, at 3.32 eV. It's the lowest in the other methods too."]}, "structures": [{"species": "Zr(NMe2)4", "spin": "singlet", "in_ωB97X-D3(BJ)": {"parts": [{"part": "Zr", "count": 1, "Hirshfeld_charge_e": 0.67}, {"part": "NMe2", "count": 4, "distances_Å": {"Zr–N": 2.048}, "Hirshfeld_charge_e": -0.17}], "angles_degrees": {"N–Zr–N": [109, 111]}, "zero_point_energy_eV": 8.886, "atoms_Å": "Zr 0.000 0.000 0.000; C -2.952 0.778 -0.948; N -1.559 0.515 -1.224; C -1.236 0.549 -2.637; H -3.264 1.779 -1.307; H -3.619 0.035 -1.433; H -3.141 0.735 0.137; H -1.816 -0.194 -3.220; H -0.165 0.320 -2.795; H -1.424 1.546 -3.086; C 2.301 -1.985 -0.991; N 0.919 -1.696 -0.684; C 0.020 -2.793 -0.986; H 2.449 -2.215 -2.066; H 2.935 -1.118 -0.746; H 2.679 -2.855 -0.416; H -1.025 -2.513 -0.753; H 0.253 -3.700 -0.393; H 0.048 -3.077 -2.057; C 2.390 1.415 1.044; N 1.365 1.526 0.025; C 1.455 2.743 -0.749; H 2.263 0.480 1.622; H 2.354 2.252 1.771; H 3.410 1.394 0.611; H 0.651 2.777 -1.501; H 1.358 3.647 -0.114; H 2.423 2.822 -1.284; C -1.181 0.833 2.581; N -0.717 -0.351 1.885; C -0.777 -1.550 2.688; H -1.090 1.724 1.931; H -2.247 0.754 2.876; H -0.594 1.040 3.498; H -0.407 -2.414 2.113; H -0.158 -1.468 3.605; H -1.812 -1.779 3.014"}}, {"species": "Zr(NMe2)4⁺", "spin": "doublet", "⟨S²⟩_in_ωB97M-V": 0.76, "starts_relaxed": {"by the learned potential": 34, "by DFT": 2}, "in_ωB97X-D3(BJ)": {"parts": [{"part": "Zr", "count": 1, "Hirshfeld_charge_e": 0.69, "Hirshfeld_spin": 0.0}, {"part": "NMe2", "count": 1, "distances_Å": {"Zr–N": 2.281}, "Hirshfeld_charge_e": 0.38, "Hirshfeld_spin": 0.93}, {"part": "NMe2", "count": 1, "distances_Å": {"Zr–N": 2.006}, "Hirshfeld_charge_e": -0.02, "Hirshfeld_spin": 0.05}, {"part": "NMe2", "count": 2, "distances_Å": {"Zr–N": 2.004}, "Hirshfeld_charge_e": -0.03, "Hirshfeld_spin": 0.02}], "angles_degrees": {"N–Zr–N": [102, 103, 105, 115]}, "zero_point_energy_eV": 8.925, "atoms_Å": "Zr 0.000 0.000 0.000; C -3.107 0.301 -1.008; N -1.747 0.682 -1.298; C -1.583 1.486 -2.482; H -3.698 1.206 -0.772; H -3.574 -0.165 -1.895; H -3.145 -0.386 -0.153; H -1.826 0.875 -3.372; H -0.554 1.854 -2.570; H -2.285 2.339 -2.472; C 1.930 -1.880 -1.789; N 0.726 -1.548 -1.049; C -0.234 -2.646 -0.988; H 1.701 -2.119 -2.843; H 2.639 -1.040 -1.769; H 2.436 -2.757 -1.347; H -1.137 -2.346 -0.418; H 0.183 -3.536 -0.485; H -0.575 -2.945 -1.995; C 1.585 2.549 1.149; N 1.212 1.592 0.122; C 1.933 1.785 -1.131; H 1.044 2.343 2.084; H 1.355 3.584 0.837; H 2.666 2.494 1.367; H 1.622 1.031 -1.883; H 1.735 2.781 -1.567; H 3.024 1.677 -1.003; C -1.395 0.721 2.357; N -0.902 -0.494 1.718; C -1.176 -1.702 2.475; H -1.182 1.610 1.726; H -2.490 0.691 2.503; H -0.920 0.902 3.337; H -0.759 -2.580 1.961; H -0.719 -1.651 3.479; H -2.262 -1.859 2.608"}}, {"species": "Zr(NMe2)4⁻", "spin": "doublet", "⟨S²⟩_in_ωB97M-V": 0.75, "starts_relaxed": {"by the learned potential": 34, "by DFT": 3}, "in_ωB97X-D3(BJ)": {"parts": [{"part": "Zr", "count": 1, "Hirshfeld_charge_e": 0.54, "Hirshfeld_spin": 0.75}, {"part": "NMe2", "count": 4, "distances_Å": {"Zr–N": 2.134}, "Hirshfeld_charge_e": -0.39, "Hirshfeld_spin": 0.06}], "angles_degrees": {"N–Zr–N": [99, 108, 122]}, "zero_point_energy_eV": 8.738, "atoms_Å": "Zr 0.000 0.000 0.000; C -2.632 0.648 -1.748; N -1.208 0.753 -1.589; C -0.583 1.287 -2.773; H -3.121 1.637 -1.926; H -2.931 -0.002 -2.606; H -3.089 0.221 -0.838; H -0.769 0.670 -3.684; H 0.511 1.350 -2.633; H -0.937 2.317 -3.017; C 1.637 -2.487 -1.235; N 0.526 -2.017 -0.455; C -0.383 -3.088 -0.130; H 1.326 -2.959 -2.199; H 2.312 -1.650 -1.483; H 2.248 -3.254 -0.700; H -1.232 -2.704 0.462; H 0.100 -3.890 0.479; H -0.804 -3.593 -1.031; C 2.854 1.448 0.381; N 1.455 1.559 0.076; C 1.035 2.936 0.012; H 3.151 0.387 0.442; H 3.129 1.926 1.353; H 3.504 1.927 -0.391; H -0.045 2.998 -0.214; H 1.210 3.492 0.964; H 1.566 3.510 -0.786; C -1.851 0.392 2.611; N -0.765 -0.294 1.970; C -0.048 -1.133 2.897; H -2.377 1.039 1.887; H -2.611 -0.305 3.041; H -1.519 1.043 3.457; H 0.786 -1.645 2.385; H 0.383 -0.567 3.757; H -0.692 -1.929 3.342"}}], "run_times": ["ωB97X-D3(BJ) relaxations of a neutral species, with its vibrations, and its single points in four functionals and with spin–orbit coupling, and its ions at that structure, its Hartree–Fock orbitals and its dipole in small fields, in PySCF, 2 runs (28 to 37 atoms): 2,903 to 4,041 s each on 16 vCPUs (AMD EPYC).", "search over the ions' shapes, conformers and spins, with the learned potential OrbMol-v2, 3 runs (9 to 37 atoms): 78 to 637 s each on 4 vCPUs (AMD EPYC).", "ωB97X-D3(BJ) relaxations of a cation, with its vibrations, and its single points in four functionals and with spin–orbit coupling, in PySCF, 2 runs (28 to 37 atoms): 1,220 to 8,133 s each on 16 vCPUs (AMD EPYC).", "ωB97X-D3(BJ) relaxations of an anion, with its vibrations, and its single points in four functionals and with spin–orbit coupling, in PySCF, 2 runs (28 to 37 atoms): 2,482 to 9,330 s each on 16 vCPUs (AMD EPYC).", "ωB97X-D3(BJ) relaxations of a neutral species, with its vibrations, and its single points in four functionals and with spin–orbit coupling, and its ions at that structure, its Hartree–Fock orbitals and its dipole in small fields, in PySCF (9 atoms): 333 s on 4 vCPUs (AMD EPYC).", "ωB97X-D3(BJ) relaxations of a cation, with its vibrations, and its single points in four functionals and with spin–orbit coupling, in PySCF (9 atoms): 185 s on 4 vCPUs (Intel Xeon).", "ωB97X-D3(BJ) relaxations of an anion, with its vibrations, and its single points in four functionals and with spin–orbit coupling, in PySCF (9 atoms): 236 s on 4 vCPUs (AMD EPYC)."]}